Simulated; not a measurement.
{"molecule": "AlCl2(NH2)", "what": "The cross section and rate for the ionisation of amidodichloroaluminium by electrons, with its polarisability, in the gas", "formula": "H2AlCl2N", "ligands": {"NH2": "amido"}, "about": "Each species is calculated as one molecule in vacuum, in its lowest form found. Molecules are chosen to fill series, and some have never been made.", "series": ["The ions of MCl2(NH2), in the gas", "The ions of Al(NH2)X2, in the gas", "The ions of AlCl2X, in the gas", "The ions of AlClₙ(NH2), in the gas", "The ions of AlCl₃₋ₙ(NH2)ₙ, in the gas"], "method": {"structure": "The lowest form found of the neutral, a singlet, from starts that the learned potential OrbMol-v2 proposed. It was relaxed in ωB97X-D3(BJ), in PySCF.", "cross_section": "The binary-encounter-Bethe (BEB) model of Kim and Rudd (Phys. Rev. A 50, 3954), a formula with no fitted constant, on the binding and kinetic energies of Hartree–Fock orbitals from PySCF 2.15.1. Those are in def2-TZVP. The level with the largest share (99%) of the orbital that ωB97X-D3(BJ)'s ion lacks is moved to ωB97M-V's vertical ionisation energy, as is any that lies above that, and the others keep Hartree–Fock's energies, which are often too deep. The rates depend strongly on those levels, so they're rougher than the peak. It's the total over all the ions that a collision gives, but leaves out excitation followed by autoionisation. Orbitals of like energies are listed together. Atoms beyond Ne have that basis uncontracted, and SBKJC core potentials, after Huo and Kim (Chem. Phys. Lett. 319, 576). Ionisation from those cores is left out.", "on_G₀W₀'s_levels": "The same sum, on ωB97X-D3(BJ)'s orbitals in that basis, with their binding energies from PySCF's G₀W₀ (density-fitted, by analytic continuation), and with no level moved. Each estimates a band of the photoelectron spectrum, without spin–orbit coupling, though beyond about 20 eV a real band often breaks up into satellites. Levels that DFT puts deeper than 40 eV only keep DFT's energies, and are marked so. A level's make-up is Löwdin's, in the free atoms' orbitals.", "dipole_and_polarisability": "ωB97M-V without its VV10 term, in PySCF, with all electrons in x2c-TZVPPall and diffuse functions. The polarisability is the electronic part alone, from the dipole in small static fields."}, "checks_against_measurements": ["On 13 measured peak cross sections of main-group molecules (etchants, CO2 and halides of Si, Ga, Ge and Sn), BEB on Hartree–Fock's levels is off by a mean of 1.54 Å² (20.6%), and it misses the limits that were set beforehand (20% in values, 50% in their differences, and 85% of those with the right sign). Its mean signed error is -9.8%, and its largest is 3.71 Å². Its differences between related molecules are 38% off, and 10 of the 11 that are clearly not zero have the right sign. On those 13, BEB on G₀W₀'s levels is off by 22.7%, and misses the limits too. On 7 more (alcohols, oxides of nitrogen and C2H2), which are too few to judge, the two are off by 12.5% and 20.6%, or 16.1% and 19.5% with a rough value for SiMe4.", "The rates, and the cross sections away from the peak, aren't checked.", "On 240 measured photoelectron bands up to 20 eV, of 50 small closed-shell molecules with no metal (matched in order), G₀W₀ is off by a mean of 0.24 eV (1.6%) and at most 1.0 eV, which passes the limit of 3% that was set beforehand. On 58 measured first bands of closed shells, many with heavy atoms, G₀W₀ is off by a mean of 0.15 eV (1.3%) and at most 0.5 eV, which passes the limit of 3% that was set beforehand. Radicals' aren't checked.", "On 16 measured polarisabilities (of hydrides, halides, three metallocenes and OsO4), ωB97M-V is off by a mean of 0.31 Å³ (3.6%), which passes the limit of 6% that was set beforehand, as do its trends. It had no case like this one, so this counts as unchecked."], "vertical_ionisation_energy_eV": {"ωB97M-V": 10.51, "PBE0-D3(BJ)": 10.32, "r²SCAN-D4": 10.15, "B2GP-PLYP-D3(BJ)": 10.47, "CCSD(T)": 10.56}, "Hartree–Fock_orbitals_[binding_eV,kinetic_eV,electrons]": [[11.5, 37.4, 2, "moved to the ionisation energy"], [12.6, 23.2, 4], [13.2, 22.4, 4], [14.1, 23.2, 2], [14.9, 27.1, 2], [17.0, 28.0, 2], [18.0, 34.8, 2], [29.5, 15.2, 4], [30.8, 47.1, 2], [423.0, 601.8, 2]], "BEB_cross_section_Å²": {"12 eV": 0.16, "15 eV": 1.27, "20 eV": 3.98, "30 eV": 7.61, "50 eV": 10.5, "70 eV": 11.1, "100 eV": 10.7, "200 eV": 8.28, "500 eV": 4.77, "1000 eV": 2.86}, "its_peak": {"eV": 71, "Å²": 11.1}, "BEB_rate_coefficient_for_Maxwellian_electrons_m³_per_s": {"kT = 2 eV": {"value": 1.8e-16, "with_the_methods'_highest_and_lowest_ionisation_energies": [1.7e-16, 2e-16]}, "kT = 3 eV": {"value": 1.8e-15, "with_the_methods'_highest_and_lowest_ionisation_energies": [1.8e-15, 1.9e-15]}, "kT = 5 eV": {"value": 1.3e-14, "with_the_methods'_highest_and_lowest_ionisation_energies": [1.3e-14, 1.4e-14]}, "kT = 10 eV": {"value": 7.5e-14, "with_the_methods'_highest_and_lowest_ionisation_energies": [7.5e-14, 7.6e-14]}}, "on_G₀W₀'s_levels": {"G₀W₀_levels_[binding_eV,kinetic_eV,electrons,make-up]": [[10.7, 38.2, 2, "88% N 2p"], [12.0, 23.9, 2, "98% Cl 3p"], [12.2, 22.9, 2, "99% Cl 3p"], [12.5, 24.1, 2, "91% Cl 3p"], [12.7, 21.1, 2, "83% Cl 3p"], [13.5, 23.4, 2, "91% Cl 3p"], [14.1, 28.8, 2, "53% Cl 3p, 30% N 2p"], [16.0, 26.2, 2, "42% N 2p, 30% Cl 3p"], [17.1, 35.4, 2, "65% N 2p, 31% H 1s"], [25.0, 14.8, 2, "85% Cl 3s"], [25.3, 18.7, 2, "75% Cl 3s"], [26.8, 45.1, 2, "55% N 2s, 25% H 1s"], [391.8, 601.4, 2, "100% N 1s", "DFT's"]], "BEB_cross_section_Å²": {"12 eV": 0.136, "15 eV": 1.61, "20 eV": 4.58, "30 eV": 8.51, "50 eV": 11.5, "70 eV": 12.0, "100 eV": 11.5, "200 eV": 8.88, "500 eV": 5.08, "1000 eV": 3.05}, "its_peak": {"eV": 69, "Å²": 12.0}, "BEB_rate_coefficient_for_Maxwellian_electrons_m³_per_s": {"kT = 2 eV": 2.1e-16, "kT = 3 eV": 2.1e-15, "kT = 5 eV": 1.5e-14, "kT = 10 eV": 8.4e-14}, "agreement": "Its first level, at 10.68 eV, is 2% above ωB97M-V's vertical ionisation energy. Its peak is 9% above that on Hartree–Fock's levels, and its rate at kT = 3 eV is 18% above theirs."}, "in_ωB97M-V": {"dipole_moment_D": 2.25, "mean_polarisability_Å³": 8.88}, "atoms_in_ωB97X-D3(BJ)_Å": "Al 0.000 0.000 0.000; Cl -0.436 1.100 -1.711; Cl 1.858 -0.920 0.171; N -1.183 -0.150 1.280; H -2.100 0.267 1.260; H -1.038 -0.667 2.132", "run_times": ["ωB97X-D3(BJ) relaxations of a neutral species, with its vibrations, and its single points in four functionals and with spin–orbit coupling, and its ions at that structure, its Hartree–Fock orbitals and its dipole in small fields, in PySCF (6 atoms): 160 s on 4 vCPUs (AMD EPYC).", "ωB97X-D3(BJ) single points of a neutral and its cation, with the neutral's Hartree–Fock orbitals and G0W0 levels, in PySCF (6 atoms): 46 s on 4 vCPUs (Intel Xeon)."]}